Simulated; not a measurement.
{"material": "amorphous SiO₂/largely crystalline HfO₂ with an oxide layer of 75% Ag and 25% Ti", "family": "dipole layers between amorphous silica and largely crystalline hafnia", "design": {"dopant": "Ag", "codopant": "Ti", "share": 25}, "added_cations_1e14_per_cm2": {"Ag": 5.44, "Ti": 1.81}, "method": "Learned potentials made this structure. NEP89 quenched the two films, and PET-MAD relaxed them, and then, with every mass set to 25 u, melted the middle of the stack at 5000 K, held it at 3200 K for 4.5 ps, cooled it to 1400 K in 9 ps and then to 100 K, and relaxed it. r²SCAN at 500 eV (PAW, Γ point, dipole correction) then relaxed it for up to 12 steps, towards 0.12 eV/Å. Atoms tagged 0 stayed where the potentials put them, and those tagged 2 moved as one body. The undoped stacks' and crystalline oxides' values were calculated beforehand in the DFT code, with the same PAW files. A threshold shift is the vacuum step of a blank, which is the same stack with a layer of HfO₂, less this stack's.", "check_against_measurements": "This method missed its check: for six elements, differences between mean shifts were 0.32 V off, where 0.25 was allowed and predicting no change gives 0.44. That supports a large change's direction, and not its size. The other quantities are unchecked. No measured shift was compared for Ag. Measured with Ti alone, in other stacks: about +0.25 V for 1 nm of its oxide (Maeng et al., Applied Physics Letters 96, 082905, 2010).", "limits": "There is no silicon channel, gate metal or fixed charge, and the layer was put at the interface by hand. The potentials have no explicit long-range electrostatics. PET-MAD's energies favour large dipoles more than r²SCAN's do, so it probably exaggerates differences between layers. The slab's free faces can set its gap. The melt's height is fixed by an assumed volume for each oxide, which the added thickness mostly repeats.", "note": "This is one small glass. Its step scatters from glass to glass by 0.6 to 1.2 V, depending on the layer, so only the mean of many is a prediction. A state's shares are as the DFT code divides it among the atoms, and another division would give other shares.", "zero_of_the_shifts": "The blank only adds HfO₂ to HfO₂, which should shift nothing, yet its vacuum step lies 0.26 ± 0.05 V from that of the stack with no layer, for an unknown cause. So the zero of these shifts is unsure by about that much, and those from the blank were mostly more negative than the measured ones.", "threshold_shift_of_all_cells_V": {"mean": -0.882, "standard_error": 0.079, "cells": 122, "mean_from_the_stack_with_no_layer": -0.603}, "r2SCAN": {"vacuum_step_hafnia_less_silica_eV": 0.026, "slab_gap_eV": 2.897, "highest_filled_state_shares": {"O": 0.38, "Si": 0.0, "Hf": 0.03, "Ag": 0.58, "Ti": 0.01}, "lowest_empty_state_shares": {"O": 0.49, "Si": 0.06, "Hf": 0.1, "Ag": 0.29, "Ti": 0.07}, "threshold_shift_V": -1.415, "largest_force_left_eV_per_angstrom": 0.119, "dopants": {"Ag": {"effective_coordination_number": 3.69, "oxygen_bond_angstrom": 2.369, "share_of_its_oxygens_on_Si": 0.52, "share_of_its_oxygens_on_Hf": 0.61}, "Ti": {"effective_coordination_number": 4.0, "oxygen_bond_angstrom": 1.825, "share_of_its_oxygens_on_Si": 0.29, "share_of_its_oxygens_on_Hf": 0.57}}, "Si_O_Si_bridges": 44, "oxygens_on_one_Si": 8, "O_O_bonds": 0}, "structure_from_the_learned_potentials": {"cell_angstrom": [10.5, 10.5, 28.0], "elements": "O O O Si O O Si Si O O O O O O Si O O Si Si O O O Si O O Si Si Si Si O O O Si Si O O O O O O O O O Si O Si O O O O O O Si Si Si O Si O Si O Si O O Si O Si Si O O O O O O O Hf O O O Hf O O O Hf O O O O Hf Hf Hf O Hf Hf Hf O Hf Hf O Hf O Hf Hf O O O Hf Hf O O O O O Hf O O O Hf O O O Hf Hf O Hf O Hf Hf O O O O O O O O O Hf O O O O O O O Ag Ag Ag O O O O O Ti Ti Ag Ag Ag O O", "tags": "001010111011001110000110000011110101011110001100110011000111111100001100212122211211121222112121112111212212211112122212222121111112221122221212111111111111111", "positions_angstrom": [[1.993, 1.491, 8.612], [4.124, 2.274, 7.216], [0.563, 6.225, 12.665], [9.264, 4.665, 5.691], [8.722, 9.357, 10.144], [5.684, 2.677, 5.184], [6.188, 10.024, 8.516], [3.113, 3.476, 11.196], [6.244, 0.811, 9.503], [8.797, 4.752, 7.246], [6.717, 8.15, 11.629], [0.923, 6.008, 9.782], [2.145, 7.383, 7.676], [10.11, 0.345, 8.368], [5.663, 4.75, 11.045], [8.835, 6.918, 11.013], [3.355, 3.43, 9.581], [0.971, 0.713, 7.605], [4.201, 2.12, 5.61], [4.209, 0.537, 5.248], [8.827, 8.846, 5.701], [3.082, 2.009, 11.853], [10.228, 9.89, 9.755], [0.707, 1.694, 6.322], [6.186, 9.282, 5.68], [2.077, 8.446, 6.443], [9.853, 7.606, 6.011], [4.667, 9.713, 6.068], [2.72, 1.286, 13.314], [4.234, 8.555, 11.344], [7.083, 5.023, 11.819], [7.644, 5.139, 9.291], [0.854, 7.152, 8.64], [8.297, 5.402, 10.789], [7.365, 2.613, 7.315], [4.308, 4.377, 11.875], [4.688, 10.034, 7.657], [2.593, 7.598, 13.028], [8.722, 9.204, 12.741], [0.694, 8.562, 9.507], [0.0, 10.043, 17.065], [10.065, 7.369, 7.637], [2.804, 2.816, 5.037], [7.881, 3.848, 8.233], [3.121, 10.221, 12.985], [7.019, 2.054, 10.251], [1.689, 9.894, 7.048], [1.978, 3.761, 7.314], [9.671, 4.577, 11.121], [5.294, 6.222, 10.375], [3.549, 8.567, 5.768], [7.71, 10.076, 7.704], [3.745, 8.715, 12.946], [0.61, 5.37, 11.282], [2.926, 2.761, 8.183], [8.186, 3.61, 5.018], [1.425, 3.113, 5.928], [5.942, 8.594, 9.255], [8.293, 8.413, 11.399], [0.424, 0.223, 10.903], [5.506, 7.832, 10.62], [5.929, 3.301, 10.286], [7.57, 1.53, 11.673], [1.564, 6.732, 13.907], [9.304, 6.249, 5.275], [7.235, 2.443, 5.693], [7.643, 9.903, 6.094], [7.726, 0.898, 5.402], [8.272, 2.755, 9.453], [1.697, 4.193, 11.48], [0.268, 4.088, 5.358], [0.856, 7.983, 5.459], [8.319, 4.891, 22.929], [9.472, 8.24, 19.303], [1.775, 3.138, 22.553], [5.173, 9.42, 16.626], [8.317, 1.391, 22.925], [0.303, 10.139, 21.168], [9.69, 8.388, 21.454], [4.682, 1.456, 19.395], [1.604, 2.551, 16.362], [0.301, 3.14, 21.166], [5.009, 10.138, 18.521], [3.425, 7.391, 16.635], [7.055, 3.549, 18.203], [3.026, 10.146, 20.97], [4.292, 8.442, 19.373], [1.776, 10.139, 22.556], [1.776, 6.637, 22.549], [7.026, 6.638, 22.557], [6.98, 9.164, 18.788], [3.413, 1.478, 16.34], [4.442, 8.391, 21.452], [1.898, 8.889, 16.641], [3.07, 8.391, 22.922], [8.932, 10.054, 18.517], [7.274, 7.21, 19.006], [5.329, 1.356, 17.03], [7.022, 3.138, 22.554], [1.506, 7.864, 18.325], [8.93, 3.117, 18.517], [0.188, 1.224, 15.651], [0.627, 1.39, 22.982], [5.672, 6.779, 17.873], [3.07, 4.888, 22.92], [9.689, 1.389, 21.454], [5.421, 7.397, 15.778], [5.878, 8.392, 22.982], [5.552, 3.138, 21.164], [7.912, 0.363, 17.023], [3.786, 3.498, 17.011], [1.212, 1.683, 13.722], [5.15, 3.193, 18.468], [3.028, 6.64, 20.966], [4.8, 8.356, 14.076], [5.554, 6.64, 21.167], [4.437, 1.388, 21.454], [0.629, 4.892, 22.979], [8.525, 6.572, 17.71], [8.277, 10.139, 20.971], [7.025, 10.139, 22.554], [9.688, 4.889, 21.454], [8.32, 8.389, 22.927], [1.869, 4.544, 16.435], [0.629, 8.386, 22.98], [3.577, 6.675, 18.617], [0.039, 6.403, 18.338], [0.077, 5.413, 16.597], [9.235, 1.062, 14.274], [2.015, 0.1, 15.531], [9.792, 4.769, 19.314], [8.276, 6.639, 20.971], [0.304, 6.638, 21.16], [5.878, 4.889, 22.979], [6.623, 0.386, 14.178], [9.548, 1.32, 19.3], [4.441, 4.889, 21.45], [5.876, 1.388, 22.98], [3.023, 3.134, 20.967], [3.068, 1.39, 22.93], [4.497, 4.927, 19.324], [8.274, 3.142, 20.97], [7.227, 8.468, 15.624], [5.556, 10.14, 21.161], [4.995, 3.854, 14.536], [7.972, 5.257, 15.937], [10.356, 2.159, 11.815], [3.07, 10.374, 17.76], [0.951, 7.768, 15.047], [3.808, 1.886, 14.398], [5.96, 5.642, 15.146], [1.999, 5.378, 18.255], [8.068, 0.437, 13.126], [6.675, 10.217, 15.886], [9.249, 7.916, 15.18], [1.541, 0.463, 19.272], [2.641, 10.214, 10.415], [9.607, 2.58, 16.786], [2.188, 5.436, 14.668]]}, "structure_after_r2SCAN": {"cell_angstrom": [10.5, 10.5, 28.0], "elements": "O O O Si O O Si Si O O O O O O Si O O Si Si O O O Si O O Si Si Si Si O O O Si Si O O O O O O O O O Si O Si O O O O O O Si Si Si O Si O Si O Si O O Si O Si Si O O O O O O O Hf O O O Hf O O O Hf O O O O Hf Hf Hf O Hf Hf Hf O Hf Hf O Hf O Hf Hf O O O Hf Hf O O O O O Hf O O O Hf O O O Hf Hf O Hf O Hf Hf O O O O O O O O O Hf O O O O O O O Ag Ag Ag O O O O O Ti Ti Ag Ag Ag O O", "tags": "001010111011001110000110000011110101011110001100110011000111111100001100212122211211121222112121112111212212211112122212222121111112221122221212111111111111111", "positions_angstrom": [[1.993, 1.491, 8.612], [4.124, 2.274, 7.216], [0.486, 6.126, 12.573], [9.264, 4.665, 5.691], [8.707, 9.302, 10.068], [5.684, 2.677, 5.184], [6.199, 9.986, 8.496], [3.124, 3.454, 11.129], [6.246, 0.757, 9.495], [8.797, 4.752, 7.246], [6.718, 8.06, 11.492], [0.925, 5.967, 9.722], [2.145, 7.383, 7.676], [10.11, 0.345, 8.368], [5.667, 4.69, 10.982], [8.857, 6.844, 10.907], [3.39, 3.491, 9.521], [0.971, 0.713, 7.605], [4.201, 2.12, 5.61], [4.209, 0.537, 5.248], [8.827, 8.846, 5.701], [3.107, 1.938, 11.644], [10.211, 9.872, 9.743], [0.707, 1.694, 6.322], [6.186, 9.282, 5.68], [2.077, 8.446, 6.443], [9.853, 7.606, 6.011], [4.667, 9.713, 6.068], [2.772, 1.163, 13.087], [4.229, 8.458, 11.086], [7.08, 4.974, 11.767], [7.589, 5.121, 9.252], [0.854, 7.152, 8.64], [8.286, 5.343, 10.735], [7.365, 2.613, 7.315], [4.314, 4.338, 11.822], [4.688, 10.034, 7.657], [2.547, 7.482, 12.707], [8.77, 9.06, 12.644], [0.695, 8.552, 9.505], [0.147, 9.943, 16.774], [10.065, 7.369, 7.637], [2.804, 2.816, 5.037], [7.881, 3.848, 8.233], [3.111, 10.106, 12.68], [7.04, 2.015, 10.196], [1.689, 9.894, 7.048], [1.978, 3.761, 7.314], [9.658, 4.501, 11.001], [5.306, 6.124, 10.246], [3.549, 8.567, 5.768], [7.71, 10.076, 7.704], [3.715, 8.588, 12.672], [0.589, 5.293, 11.193], [2.926, 2.761, 8.183], [8.186, 3.61, 5.018], [1.425, 3.113, 5.928], [6.004, 8.492, 9.104], [8.298, 8.319, 11.302], [0.38, 0.201, 10.902], [5.532, 7.732, 10.459], [5.933, 3.24, 10.236], [7.637, 1.509, 11.59], [1.603, 6.626, 13.697], [9.304, 6.249, 5.275], [7.235, 2.443, 5.693], [7.643, 9.903, 6.094], [7.726, 0.898, 5.402], [8.291, 2.743, 9.418], [1.694, 4.138, 11.405], [0.268, 4.088, 5.358], [0.856, 7.983, 5.459], [8.412, 4.774, 22.549], [9.586, 8.118, 18.928], [1.868, 3.022, 22.173], [5.237, 9.247, 16.339], [8.41, 1.275, 22.545], [0.396, 10.023, 20.788], [9.783, 8.272, 21.074], [4.748, 1.35, 19.023], [1.732, 2.378, 16.161], [0.394, 3.024, 20.786], [5.105, 10.006, 18.22], [3.518, 7.231, 16.306], [7.158, 3.435, 17.823], [3.119, 10.03, 20.59], [4.406, 8.296, 19.01], [1.868, 10.023, 22.176], [1.869, 6.521, 22.169], [7.119, 6.522, 22.177], [7.081, 9.04, 18.415], [3.539, 1.33, 16.043], [4.534, 8.274, 21.072], [2.029, 8.782, 16.372], [3.163, 8.274, 22.542], [9.035, 9.931, 18.184], [7.355, 7.076, 18.631], [5.473, 1.169, 16.699], [7.115, 3.022, 22.174], [1.621, 7.732, 18.02], [9.022, 3.013, 18.176], [0.297, 1.103, 15.395], [0.72, 1.273, 22.602], [5.771, 6.626, 17.518], [3.163, 4.772, 22.54], [9.782, 1.273, 21.074], [5.511, 7.246, 15.456], [5.971, 8.276, 22.602], [5.644, 3.021, 20.784], [8.072, 0.218, 16.657], [3.936, 3.378, 16.648], [1.291, 1.623, 13.524], [5.266, 3.083, 18.126], [3.121, 6.524, 20.586], [4.767, 8.213, 13.792], [5.647, 6.524, 20.787], [4.53, 1.272, 21.074], [0.722, 4.775, 22.599], [8.614, 6.467, 17.337], [8.37, 10.023, 20.591], [7.118, 10.023, 22.174], [9.78, 4.773, 21.074], [8.413, 8.273, 22.547], [1.959, 4.386, 16.135], [0.722, 8.27, 22.6], [3.665, 6.543, 18.273], [0.125, 6.292, 17.981], [0.167, 5.26, 16.252], [9.302, 1.0, 14.036], [2.157, -0.03, 15.204], [9.879, 4.665, 18.948], [8.369, 6.523, 20.591], [0.397, 6.522, 20.78], [5.97, 4.772, 22.599], [6.649, 0.255, 13.912], [9.646, 1.213, 18.938], [4.534, 4.772, 21.07], [5.968, 1.272, 22.6], [3.116, 3.018, 20.587], [3.161, 1.274, 22.55], [4.602, 4.798, 18.96], [8.366, 3.026, 20.59], [7.276, 8.352, 15.294], [5.649, 10.024, 20.781], [5.167, 3.676, 14.338], [8.21, 5.065, 15.494], [10.322, 2.176, 11.739], [3.174, 10.254, 17.459], [1.039, 7.671, 14.832], [3.926, 1.724, 14.108], [6.136, 5.522, 14.813], [2.081, 5.24, 17.922], [8.134, 0.323, 12.945], [6.726, 10.099, 15.625], [9.331, 7.817, 14.961], [1.659, 0.54, 18.932], [2.614, 10.184, 10.244], [9.721, 2.499, 16.457], [2.284, 5.325, 14.384]]}, "run_times": ["melt and quench of 2 cells with the learned potential PET-MAD, 64 runs (159 atoms): 2,038 to 5,096 s each on 4 vCPUs (AMD EPYC, Intel Xeon).", "r²SCAN relaxation, 122 runs (159 atoms): 91 to 1,051 s each on 16 vCPUs (AMD EPYC, Intel Xeon).", "HSE06 single point, 4 runs (159 atoms): 439 to 852 s each on 16 vCPUs (AMD EPYC, Intel Xeon)."]}